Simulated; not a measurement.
{"formula": "CdAl2S4", "space_group": "I-4", "property": "band gap", "method": {"name": "HSE06, without phonons or spin–orbit coupling, but for the values that name the coupling", "program": "dft", "known_error": "In our tests on 150 semiconductors to which it gave 1 to 4 eV, HSE06 missed the measured gap by 0.3 eV on average, and was up to about 1 eV too narrow in ionic ones."}, "notes": ["HSE06's band edges were sought on its k-mesh, at points where the ground state's bands lie at or near their edges, and where its own levels pointed to a narrower gap. So a place that symmetry doesn't fix is usually taken from those bands, and is only rough.", "Coordinates of k are in the reciprocal axes of the conventional cell."], "structure": {"cell": {"a": 5.597, "c": 10.163}, "sites": [["Cd", "2a", 0, 0, 0], ["Al", "2b", 0, 0, 0.5], ["Al", "2c", 0, 0.5, 0.25], ["S", "8g", 0.2361, 0.2202, 0.6339]], "relaxed_in": "r²SCAN", "starting_structure": "a measured one from the Crystallography Open Database"}, "values": {"band_gap_eV": 3.94, "gap_type": "indirect", "valence_top_at": "near k = (0.13, 0.55, 0)", "conduction_bottom_at": "Γ", "least_direct_gap_eV": 4.0, "least_direct_gap_at": "Γ", "band_gap_with_spin_orbit_eV": 3.94}, "measured": ["The measured optical gap is 3.94 eV, assuming a direct transition, at 85 K, from optical transmittance and reflectance, on a single crystal, taken here to be of the form with space group I-4 (Krauss et al., Crystal Research and Technology, 1997).", "A measured optical gap includes the effect of vibrations, which usually narrow it, by as much as 1 eV in the widest gaps. The exciton's binding lowers it too, and only some calculations include that. It can lie above a calculated one where the gap is indirect or forbidden, or where it is read from a Tauc plot, which depends on the kind of transition that is assumed.", "Measured: band gap 4.2 eV (tetragonal, approximate)."], "ground_state": {"method": "r²SCAN", "program": "dft", "energy_above_hull_meV_per_atom": 0, "band_gap_eV": 3.36, "magnetic_order": "none"}, "notes_on_the_results": {"notes": ["Spin–orbit coupling doesn't change the gap in r²SCAN on this structure, and so is taken not to change HSE06's.", "The remaining notes are on the crystal's structure and ground state.", "An estimate puts this formula's other structure higher. It rests on a stored DFT result in the DFT code's r²SCAN+rVV10, shifted by a fit to the scale of the DFT code's r²SCAN. Only the shift depends on a structure that a learned potential relaxed."]}, "run_times": {"this_property": ["HSE06 single point with band energies (7 atoms, 32 k-points, bands at 3 k-points): 9 s on 16 vCPUs (AMD EPYC).", "r²SCAN+SOC single point with band energies (7 atoms, 4×4×4 k-mesh, with a search for the band edges over many further k-points): 7 s on 16 vCPUs (AMD EPYC).", "Together these used 4.3 vCPU-minutes.", "Of these, the runs added for a study of the band edges with spin–orbit coupling (methods run: r²SCAN+SOC) used 1.9 vCPU-minutes.", "A calculation may also rest on runs that weren't added for it."]}}